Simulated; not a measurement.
{"formula": "Li2BaPH", "space_group": "Cmcm", "property": "relaxed structure and formation energy", "method": {"name": "r²SCAN", "program": "dft", "known_error": "On compounds other than oxides and halides in our tests, it missed measured formation enthalpies by 0.06 eV per atom and volumes by 1.6% on average. Its competing phases and elements may have used any of our builds. Put on one zero, their energies agreed within 0.13 meV per atom in nine of ten, but about one magnetic run in fifty ended in another state."}, "notes": ["A learned potential took the relaxation's first steps, and DFT finished it. No distortion of lower symmetry was looked for, except any that an order of spins or orbitals brings, so the crystal may be unstable against one.", "The hull is built from a list of measured and predicted phases of these elements, in the same method. Most of those were relaxed by a learned potential and then loosely by DFT, which in a few left the potential's cell as it was.", "The formation energy leaves out zero-point energy, which matters with so much hydrogen.", "The formation energy is relative to bcc Li, bcc Ba, black P (measured enthalpies usually start from red P or else from white P, which lies higher) and H₂ molecules.", "Our list of phases has no other structure of this formula, so none was compared.", "The gap in r²SCAN is typically 20 to 30% too narrow, by our tests."], "structure": {"cell": {"a": 4.284, "b": 11.548, "c": 7.193}, "sites": [["Li", "8f", 0, 0.1716, 0.0644], ["Ba", "4c", 0, 0.4346, 0.25], ["P", "4c", 0, 0.7141, 0.25], ["H", "4a", 0, 0, 0]], "relaxed_in": "r²SCAN", "before_relaxation": {"source": "a calculated one from the Alexandria database", "space_group": "Cmcm", "cell": {"a": 4.293, "b": 11.564, "c": 7.223}, "sites": [["Li", "8f", 0, 0.1712, 0.0646], ["Ba", "4c", 0, 0.4347, 0.25], ["P", "4c", 0, 0.7144, 0.25], ["H", "4a", 0, 0, 0]]}}, "values": {"formation_energy_eV_per_atom": -0.882, "energy_above_hull_meV_per_atom": 0, "cohesive_energy_eV_per_atom": 3.06, "band_gap_eV": 1.64, "gap_is_direct": true, "least_direct_gap_eV": 1.64, "density_g_per_cm3": 3.42, "volume_Å3_per_atom": 17.79, "magnetic_order": "none", "dimensions_of_bonding": 3, "is_polar": false, "nearest_neighbours_Å": {"Li–H": 2.04, "Li–P": 2.57, "Ba–H": 2.9}, "neighbours": {"Li": "1 H at 2.04 Å and 3 P (2 at 2.57 and 1 at 2.62 Å) [LiHP₃ tetrahedron]", "Ba": "4 H at 2.90 Å, 3 P (1 at 3.23 and 2 at 3.33 Å) and 6 Li (2 at 3.32 and 4 at 3.35 Å) [2 more P at 3.99 Å]", "P": "6 Li (4 at 2.57 and 2 at 2.62 Å) and 3 Ba (1 at 3.23 and 2 at 3.33 Å)", "H": "2 Li at 2.04 Å (180° apart) and 4 Ba at 2.90 Å"}, "shortest_distances_of_other_pairs_Å": {"Li–Li": 2.67, "Ba–Ba": 3.9}, "lowest_mixture_of_other_formulas": [{"formula": "Li4BaP2", "space_group": "R-3m", "share_of_atoms": 0.467, "formation_energy_eV_per_atom": -0.943, "structure_is_by_analogy": true}, {"formula": "LiBaH3", "space_group": "Pm-3m", "share_of_atoms": 0.333, "formation_energy_eV_per_atom": -0.627, "structure_is_from": "the Materials Project"}, {"formula": "LiBaP", "space_group": "P6_3/mmc", "share_of_atoms": 0.2, "formation_energy_eV_per_atom": -1.107, "structure_is_from": "the Materials Project"}], "energy_above_that_mixture_meV_per_atom": -11}, "notes_on_the_results": {"notes": ["Through its 3 P and 1 H, Li shares edges with 3 Li and 5 Ba, and corners with 10 Li (Li–H/P–Li 113 to 180°) and 3 Ba. Through its 3 P and 4 H, Ba shares faces with 2 Ba, edges with 10 Li and 2 Ba, and corners with 6 Li and 8 Ba.", "The relaxed crystal is itself among the listed phases, one from Alexandria.", "No moments survive from a start with parallel spins.", "The band gap is direct, at the zone-boundary point k = (0, 1, 0). Here k is in the reciprocal axes of the conventional cell."]}, "run_times": {"relaxation_and_ground_state": ["The learned potential PET-MAD, first guess at the structure, which DFT may not use (10 atoms): 14 s on 4 vCPUs (AMD EPYC).", "r²SCAN single point, 2 runs (10 atoms): 16 s (48 k-points, spin-polarised) and 19 s (240 k-points) on 4 vCPUs (Intel Xeon).", "r²SCAN relaxation (10 atoms, 48 k-points, 6 steps): 11 s on 4 vCPUs (Intel Xeon).", "r²SCAN single point with band energies, 2 runs (10 atoms, 48 k-points): 9 s (bands at 9 k-points) and 15 s (bands at 76 k-points) on 4 vCPUs (Intel Xeon).", "Together these used 5.6 vCPU-minutes."]}}